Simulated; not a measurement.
{"formula": "TlCuZrF7", "space_group": "Cmcm", "property": "altermagnetism and spin splitting", "method": {"name": "r²SCAN+U (U = 3 eV on Cu)", "program": "dft", "known_error": "Its classing of a given order agreed with a second analysis for all 137 antiferromagnets in our tests, so it is as sure as the calculated order and structure."}, "notes": ["In the calculated order, spins are opposed in half of the Cu–Cu pairs at 5.35 Å and in half at 5.76 Å. The real crystal's pattern can be another.", "The values leave out spin–orbit coupling.", "The remaining notes are on the crystal's structure and ground state.", "In our tests on five chlorides and bromides, the gap in r²SCAN with a U was up to 1.5 eV too narrow. We have tested no fluoride, whose gap may be several eV too narrow.", "r²SCAN+U can choose the wrong magnetic order, or give one to a crystal that really has none.", "Where Cu is beyond divalent, the gap and the moments can be false: r²SCAN with a U gave both to LaCuO₃, whose films are paramagnetic metals (Wang et al., arXiv:2504.07369, 2025)."], "values": {"is_altermagnet": false, "largest_spin_moment_within_a_sphere_μB": 0.83}, "structure": {"cell": {"a": 6.415, "b": 11.555, "c": 7.949}, "sites": [["Tl", "4a", 0, 0, 0], ["Cu", "4c", 0, 0.3196, 0.25], ["Zr", "4c", 0, 0.6821, 0.25], ["F", "4c", 0, 0.5066, 0.25], ["F", "8f", 0, 0.3059, 0.0057], ["F", "8g", 0.1963, 0.8354, 0.25], ["F", "8g", 0.196, 0.1349, 0.25]], "relaxed_in": "r²SCAN+U (U = 3 eV on Cu)", "starting_structure": "a calculated one from the Open Quantum Materials Database"}, "ground_state": {"method": "r²SCAN+U", "program": "dft", "energy_above_hull_meV_per_atom": 29, "magnetic_order": "antiferromagnetic"}, "notes_on_the_results": {"notes": ["It isn't an altermagnet, since a translation takes one spin's atoms to the other's, which makes the two spins' bands the same at every k-point. None of the orders that were searched is one."]}}